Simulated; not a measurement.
{"formula": "TaNb4W3", "space_group": "Pmna", "property": "relaxed structure and formation energy", "method": {"name": "r²SCAN", "program": "dft", "known_error": "On alloys and other crystals with few anions or none in our tests, it missed measured formation enthalpies by 0.05 eV per atom and volumes by 1.5% on average. Its competing phases and elements may have used any of our builds. Put on one zero, their energies agreed within 0.13 meV per atom in nine of ten, but about one magnetic run in fifty ended in another state."}, "notes": ["A learned potential took the relaxation's first steps, and DFT finished it. No distortion of lower symmetry was looked for, except any that an order of spins or orbitals brings, so the crystal may be unstable against one.", "The values with spin–orbit coupling rest on a further run, with no atom moved. All the others leave it out.", "The hull is built from a list of measured and predicted phases of these elements, in the same method. Most of those were relaxed by a learned potential and then loosely by DFT, which in a few left the potential's cell as it was.", "In our tests the cohesive energies of 22 transition metals missed by 0.4 eV per atom on average, and a compound carries its elements' errors in proportion.", "The states at the Fermi level are averaged over about 0.1 eV.", "A label such as Nb1 counts that element's sites, in the structure's order.", "The formation energy is relative to bcc Ta, bcc Nb and bcc W.", "Our list of phases has no other structure of this formula, so none was compared."], "structure": {"cell": {"a": 6.462, "b": 6.49, "c": 6.503}, "sites": [["Ta", "2a", 0, 0, 0], ["Nb", "2b", 0.5, 0, 0], ["Nb", "2c", 0.5, 0.5, 0], ["Nb", "4g", 0.25, 0.2547, 0.25], ["W", "2d", 0, 0.5, 0], ["W", "4g", 0.25, 0.7468, 0.25]], "relaxed_in": "r²SCAN", "before_relaxation": {"source": "a calculated one from the Alexandria database", "space_group": "Pmna", "cell": {"a": 6.511, "b": 6.525, "c": 6.51}, "sites": [["Ta", "2a", 0, 0, 0], ["Nb", "2b", 0.5, 0, 0], ["Nb", "2c", 0.5, 0.5, 0], ["Nb", "4g", 0.25, 0.2542, 0.25], ["W", "2d", 0, 0.5, 0], ["W", "4g", 0.25, 0.747, 0.25]]}}, "values": {"formation_energy_eV_per_atom": -0.031, "energy_above_hull_meV_per_atom": 28, "cohesive_energy_eV_per_atom": 7.23, "band_gap_eV": 0.0, "states_at_fermi_level_per_eV_per_atom": 0.91, "unenhanced_sommerfeld_coefficient_mJ_per_K2_per_mol_of_atoms": 2.15, "density_g_per_cm3": 13.44, "volume_Å3_per_atom": 17.05, "magnetic_order": "none", "formation_energy_with_spin_orbit_eV_per_atom": -0.025, "band_gap_with_spin_orbit_eV": 0.0, "states_at_fermi_level_with_spin_orbit_per_eV_per_atom": 0.91, "dimensions_of_bonding": 3, "is_polar": false, "nearest_neighbours_Å": {"Nb–Nb": 2.79, "Nb–W": 2.79, "W–W": 2.8, "Ta–W": 2.82}, "neighbours": {"Ta": "6 W (4 at 2.82 and 2 at 3.25 Å) and 8 Nb (4 at 2.83, 2 at 3.23 and 2 at 3.25 Å)", "Nb1": "4 W at 2.82 Å, 6 Nb (4 at 2.83 and 2 at 3.25 Å) and 4 Ta (2 at 3.23 and 2 at 3.25 Å)", "Nb2": "6 Nb (4 at 2.79 and 2 at 3.25 Å) and 8 W (4 at 2.80, 2 at 3.23 and 2 at 3.25 Å)", "Nb3": "6 Nb (2 at 2.79, 2 at 2.83 and 2 at 3.23 Å), 6 W (2 at 2.79 and 4 at 3.19 to 3.30 Å) and 2 Ta at 2.83 Å", "W1": "8 Nb (4 at 2.79, 2 at 3.23 and 2 at 3.25 Å), 4 W at 2.80 Å and 2 Ta at 3.25 Å", "W2": "4 W (2 at 2.80 and 2 at 3.23 Å), 8 Nb (4 at 2.80 to 2.82 and 4 at 3.19 to 3.30 Å) and 2 Ta at 2.82 Å"}, "lowest_mixture_of_other_formulas": [{"formula": "TaW2", "space_group": "I4/mmm", "share_of_atoms": 0.375, "formation_energy_eV_per_atom": -0.119, "structure_is_from": "OQMD"}, {"formula": "Nb", "share_of_atoms": 0.375}, {"formula": "NbW", "space_group": "Fd-3m", "share_of_atoms": 0.25, "formation_energy_eV_per_atom": -0.058, "structure_is_from": "OQMD"}], "energy_above_that_mixture_meV_per_atom": 28}, "notes_on_the_results": {"notes": ["The relaxed crystal is itself among the listed phases, one from Alexandria.", "No lower state came from starting with parallel or opposed spins."]}, "run_times": {"relaxation_and_ground_state": ["The learned potential PET-MAD, first guess at the structure, which DFT may not use (16 atoms): 10 s on 4 vCPUs (AMD EPYC).", "r²SCAN single point, 2 runs (16 atoms): 15 s (128 k-points, light settings) and 22 s (36 k-points, spin-polarised) on 4 vCPUs (Intel Xeon).", "r²SCAN single point, 19 runs (16 atoms): from 10 s to 44 s (both of those: 128 k-points, spin-polarised, light settings) on 16 vCPUs (Intel Xeon), summing to 6.3 min.", "r²SCAN relaxation, 2 runs (16 atoms, 5 steps): 18 s (128 k-points) and 38 s (320 k-points) on 16 vCPUs (Intel Xeon).", "r²SCAN single point with band energies (16 atoms, 200 k-points, bands at 158 k-points): 17 s on 16 vCPUs (Intel Xeon).", "r²SCAN single point with density of states (16 atoms, 5×5×5 k-mesh, 10×10×10 k-mesh for the density of states): 49 s on 16 vCPUs (Intel Xeon).", "r²SCAN+SOC single point with density of states (16 atoms, 5×5×5 k-mesh, 10×10×10 k-mesh for the density of states): 1.7 min on 16 vCPUs (Intel Xeon).", "Together these used 2.7 vCPU-hours."]}}